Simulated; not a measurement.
{"subject": "Diffusion of one Mo adatom on Mo(110) with Sn in a quarter of its top layer", "series": ["Adatoms on Mo(110) with Sn in a quarter of its top layer, in which the adatom changes", "Mo adatoms on Mo(110), with a solute in a quarter of its top layer, in which the solute changes"], "substrate": "The cell has Mo₆₀Sn₄ and one adatom, in 10.89 × 10.89 Å at 109°, and is 22.2 Å high. It was cut from the bcc crystal (a = 3.143 Å in r²SCAN+rVV10), with close-packed rows along x, and its lowest 32 atoms are held. The added element's arrangement is a chosen model, p(2×2), and wasn't compared with others, such as mixed, clustered or misfitted ones. The clean slab was relaxed in each semilocal method, also from one random shake, which found nothing lower by over 0.02 eV. No other reconstruction was tried, whatever the real face does.", "method": {"r²SCAN+rVV10": "Plane-wave PAW in the DFT code, with a cutoff of 450 eV (the middle of a smooth one), 3 × 3 k-points centred on Γ, Gaussian smearing of 0.15 eV extrapolated to zero, and a dipole correction. Spin is collinear, with a free moment. Each site and saddle is converged to 0.03 eV/Å on DFT's own forces, and each saddle's DFT curvature along its path is negative or nearly zero, unless a doubt says otherwise. Forces had an SCF tolerance of 1e-6 eV an atom, which is looser than the default. Each energy had the default, and the program's search for lower electronic states.", "PBEsol": "Converged in the same way at its own lattice constant (-0.4%), with a cutoff of 420 eV. Its points began at r²SCAN+rVV10's, and it had no search of its own for other sites or paths.", "RPBE": "Converged in the same way at its own lattice constant (+1.0%), with a cutoff of 420 eV. Its points began at r²SCAN+rVV10's, and it had no search of its own for other sites or paths.", "search": "The learned potential PET-MAD-S v1.6.0 and then PET-OMAD-S v1.0.0, corrected to this case's 29 r²SCAN+rVV10 points, proposed the structures. From 14 unlike places it found 3 sites and traced 7 paths between sites, and 2 exchanges with one surface atom, of which DFT followed the lowest if it came within about 0.6 eV of the hops. Every energy here is DFT's, but which sites a saddle joins, and the stability of each point in other directions, rest on that corrected potential.", "left_out": "The energies have no zero-point or thermal part, and no spin–orbit coupling. The cell is neutral, and the surface has no defects but those named."}, "known_errors": ["No measurement on a strained, capped, alloyed or partly covered metal was compared. Against 87 measured barriers on flat faces, mostly of metals, r²SCAN+rVV10's median error is 26% (0.08 eV), more often too high than too low, which misses our mark of 20%. Between cases that share an adatom or a substrate and differ by over 0.1 eV, it has the right order in 169 of 186 pairs, with a mean error of 47% of the mean difference. The measurements have errors too, and those of different laboratories sometimes differ severalfold. On the 67 that all three have, the median errors are 25% in r²SCAN+rVV10, 26% in PBEsol and 19% in RPBE.", "Against 26 measured adsorption energies of metal atoms, nearly all on metals, r²SCAN+rVV10's median error is 26% (0.53 eV; always guessing the measured median gives 15%), and it binds too strongly in 21. That misses our mark of 10%.", "A harder search from other starts, begun on another potential, was made for 24 random cases of this sort. It changed none of 31 barriers by over 0.03 eV, and 2 more had a value in only one of the searches. Rearranged structures are only met by chance, and it met one over 0.1 eV below the usual search's lowest in 1 of those cases. In one its lowest site was 1.6 eV (20%) higher.", "In 15 random cases on flat metals, two more layers with a finer k-mesh and more vacuum changed barriers by a mean of 0.01 eV (2% of their mean size) and at most 0.03 eV, and adsorption energies by a mean of 0.04 eV (1% or less of their mean size) and at most 0.14 eV. In 1 case the larger cell gave no barrier. In one more the two cells' lowest sites were unlike structures, 2.8 eV apart.", "In 11 random cases on flat metals, a wider cell changed barriers by a mean of 0.01 eV (3% of their mean size) and at most 0.07 eV, and adsorption energies by a mean of 0.04 eV (1% of their mean size) and at most 0.11 eV. In one more the two cells' lowest sites were unlike structures, 1.1 eV apart."], "meanings": "An adsorption energy is from the clean slab and the free atom, and is negative where the atom binds. A barrier for hopping is the highest saddle on the lowest route that was found from the adatom's lowest site to a copy of it, less that site's energy. A structure counts as rearranged, and not as a site, if an atom of the slab has left its place, or if the adatom lies over 2 Å below where it would touch the slab from above (by covalent radii). In an exchange the adatom takes a surface atom's place, and that atom becomes the adatom. Its barrier also counts from the lowest site.", "energies_eV": {"barrier for hopping, in the easiest direction": {"r²SCAN+rVV10": 1.534, "PBEsol": 1.644, "RPBE": 1.51}, "barrier for exchange with a surface atom": {"r²SCAN+rVV10": 2.107, "PBEsol": 2.106, "RPBE": 1.857}, "adsorption energy": {"r²SCAN+rVV10": -4.056, "PBEsol": -5.192, "RPBE": -3.978}, "energy after an exchange, from the adatom's lowest site": {"r²SCAN+rVV10": -1.433}}, "agreement_between_methods": ["The barrier for hopping spans 0.134 eV among these 3 methods, or 9% of their mean size.", "The adsorption energy spans 1.214 eV among these 3 methods, or 28% of their mean size.", "Of the easiest hop and exchange, the easiest hop is lower in r²SCAN+rVV10, PBEsol and RPBE.", "They agree on the sign of each energy that more than one of them gives."], "rates_per_second": {"about": "At 25, 100, 250 and 400 °C, for crossing one copy of that saddle from the site that its barrier counts from, by transition-state theory with no tunnelling or recrossing. Every method takes r²SCAN+rVV10's prefactors, which treat the adatom alone, on a held slab, as a quantum harmonic oscillator. The prefactors haven't been checked against measurements, and an error of 0.1 eV in a barrier changes a rate 49-fold at 25 °C and 5.6-fold at 400 °C.", "hopping, in the easiest direction": {"prefactor": "4.2e12, 4.2e12, 4.1e12, 4.1e12 (from vibrations of 2.8, 3.2 and 7.0 THz at the site, and 3.3 and 4.7 THz across the saddle)", "r²SCAN+rVV10": "5.0e-14, 8.0e-9, 6.9e-3, 1.3e1", "PBEsol": "6.9e-16, 2.6e-10, 6.0e-4, 2.0e0", "RPBE": "1.3e-13, 1.7e-8, 1.2e-2, 2.0e1", "fastest_over_slowest": "1.8e2, 65, 20, 10"}, "exchange with a surface atom": {"prefactor": "4.2e12, 4.2e12, 4.1e12, 4.1e12 (assumed to be that for hopping in the easiest direction, so these rates may be tenfold off or more)", "r²SCAN+rVV10": "1.0e-23, 1.5e-16, 2.1e-8, 6.9e-4", "PBEsol": "1.1e-23, 1.5e-16, 2.1e-8, 7.0e-4", "RPBE": "1.7e-19, 3.5e-13, 5.3e-6, 5.1e-2", "fastest_over_slowest": "1.7e4, 2.4e3, 2.6e2, 74"}}, "routes_in_r²SCAN+rVV10": {"barrier for hopping, in the easiest direction": "Routes of this height span the whole plane. On the corrected potential one of them has 4 moves, of 1.6, 0.7, 0.7 and 2.9 Å, and advances by (-1.8, 5.1) Å.", "barrier for exchange with a surface atom": "On the corrected potential the Sn atom that is pushed out ends 4.8 Å from where the adatom was."}, "sites_and_saddles_in_r²SCAN+rVV10": {"lowest site": {"place": "0.3 Å from a threefold site", "nearest_neighbours_A": "2 Mo at 2.41, 1 Mo at 2.59", "height_over_the_clean_slab's_outermost_atom_A": 1.24, "most_displaced_atom_of_the_slab": "Sn, by 0.11 Å", "adatom's_Bader_charge_e": -0.05, "adatom's_Hirshfeld_moment_muB": 0.0, "change_in_the_work_function_eV": -0.45, "atoms_around_the_adatom_A": "Mo 0.00 0.00 0.00; Mo -1.24 -1.06 -1.77; Mo 0.59 1.52 -1.77; Mo 1.55 -1.10 -1.76; Sn -2.18 1.54 -1.13; Sn 3.31 1.55 -1.24; Sn -0.36 -3.64 -1.24; Mo -0.36 0.26 -3.94"}, "saddle of the hop": {"energy_over_the_lowest_site_eV": 1.534, "place": "0.7 Å from the site atop an atom", "nearest_neighbours_A": "1 Mo at 2.21", "height_over_the_clean_slab's_outermost_atom_A": 1.52, "most_displaced_atom_of_the_slab": "Sn, by 0.18 Å", "adatom's_Bader_charge_e": 0.13, "adatom's_Hirshfeld_moment_muB": 2.18, "cell's_moment_muB": 2.2, "change_in_the_work_function_eV": -0.45, "adatom's_rough_share_of_the_motion_along_the_path": 0.92, "atoms_around_the_adatom_A": "Mo 0.00 0.00 0.00; Mo 0.32 -0.62 -2.09; Sn -0.56 2.18 -1.52; Mo -2.40 -0.59 -2.06; Mo 2.19 1.99 -2.10; Sn 1.24 -3.13 -1.44; Mo 3.07 -0.58 -2.06; Mo -1.48 -3.15 -2.13"}, "saddle of the exchange": {"energy_over_the_lowest_site_eV": 2.107, "nearest_neighbours_A": "2 Mo at 2.34", "height_over_the_clean_slab's_outermost_atom_A": 1.09, "most_displaced_atom_of_the_slab": "Sn, by 1.94 Å, with its neighbours 2 Mo at 2.72, 1 Mo at 2.78 Å", "adatom's_Bader_charge_e": 0.1, "adatom's_Hirshfeld_moment_muB": 0.61, "cell's_moment_muB": 0.5, "change_in_the_work_function_eV": -0.08, "adatom's_rough_share_of_the_motion_along_the_path": 0.54, "atoms_around_the_adatom_A": "Mo 0.00 0.00 0.00; Mo -1.45 -0.84 -1.63; Mo 0.31 1.65 -1.63; Sn 2.26 -1.59 0.35; Mo -2.44 1.73 -1.62; Mo -0.61 -3.37 -1.63; Mo 2.98 1.70 -1.63; Mo -0.59 0.42 -3.83"}, "end of the exchange": {"energy_over_the_lowest_site_eV": -1.433, "nearest_neighbours_A": "2 Mo at 2.65, 2 Mo at 2.71, 2 Mo at 2.72, 1 Sn at 3.02, 1 Mo at 3.10, 1 Mo at 3.11", "height_over_the_clean_slab's_outermost_atom_A": -0.5, "most_displaced_atom_of_the_slab": "Sn, by 2.71 Å, with its neighbours 2 Mo at 2.74, 1 Mo at 3.02, 1 Mo at 3.10 Å", "place": "in the place of the atom that it pushed out", "adatom's_Bader_charge_e": 0.05, "adatom's_Hirshfeld_moment_muB": 0.0, "change_in_the_work_function_eV": 0.1, "atoms_around_the_adatom_A": "Mo 0.00 0.00 0.00; Mo -2.64 -0.03 -0.09; Mo -0.85 2.50 -0.09; Mo 0.90 1.29 -2.20; Mo -0.92 -1.28 -2.20; Mo 0.80 -2.60 -0.07; Mo 2.72 0.11 -0.07; Sn 1.77 -1.25 2.10; Mo 1.78 -1.26 -2.20; Mo -1.80 1.27 -2.20; Mo -1.84 -2.59 -0.06; Mo 1.83 2.60 -0.06"}}, "clean_surface": {"work_function_eV": {"r²SCAN+rVV10": 4.55, "PBEsol": 4.52, "RPBE": 4.26}, "top_layer's_d_band_centre_from_the_Fermi_level_eV": {"r²SCAN+rVV10": {"Mo": -0.2}}}, "free_atom": {"moment_muB": {"r²SCAN+rVV10": 6.0, "PBEsol": 6.0, "RPBE": 6.0}}, "run_times": ["r²SCAN+rVV10 relaxation of a bulk metal in the DFT code (1 atoms): 9 s on 8 vCPUs (AMD EPYC).", "r²SCAN+rVV10 relaxation of a clean slab (64 atoms): 416 s on 16 vCPUs (AMD EPYC).", "search for sites and paths on the learned potential PET-MAD-S v1.6.0 (65 atoms): 250 s on 8 vCPUs (AMD EPYC).", "r²SCAN+rVV10 single points that steer the search in the DFT code, 8 runs (65 atoms): 73 to 355 s each on 16 vCPUs (AMD EPYC).", "search for sites and paths on the learned potential PET-OMAD-S v1.0.0, corrected to the DFT points so far, 4 runs (65 atoms): 127 to 371 s each on 8 vCPUs (AMD EPYC, Intel Xeon).", "r²SCAN+rVV10 points that settle a minimum, and its search for lower states, in the DFT code, 2 runs (65 atoms): 427 to 459 s each on 16 vCPUs (AMD EPYC).", "r²SCAN+rVV10 points that settle a saddle, and its search for lower states, in the DFT code, 2 runs (65 atoms): 601 to 617 s each on 16 vCPUs (AMD EPYC).", "r²SCAN+rVV10 single point of a clean slab, with the search for lower states, in the DFT code (64 atoms): 343 s on 16 vCPUs (AMD EPYC).", "r²SCAN+rVV10 states of a free atom in the DFT code (1 atoms): 25 s on 8 vCPUs (AMD EPYC).", "r²SCAN+rVV10 single points for the adatom's vibrations in the DFT code, 2 runs (65 atoms): 148 to 400 s each on 16 vCPUs (AMD EPYC).", "PBEsol relaxation of a bulk metal in the DFT code (1 atoms): 7 s on 8 vCPUs (AMD EPYC).", "PBEsol relaxation of a clean slab, 2 runs (64 atoms): 19 to 204 s each on 16 vCPUs (AMD EPYC).", "PBEsol single point of a clean slab, with the search for lower states, in the DFT code (64 atoms): 169 s on 16 vCPUs (AMD EPYC).", "PBEsol states of a free atom in the DFT code (1 atoms): 10 s on 8 vCPUs (AMD EPYC).", "PBEsol points that settle a minimum, and its search for lower states, in the DFT code (65 atoms): 204 s on 16 vCPUs (AMD EPYC).", "PBEsol points that settle a saddle, and its search for lower states, in the DFT code, 2 runs (65 atoms): 539 to 568 s each on 16 vCPUs (AMD EPYC).", "RPBE relaxation of a bulk metal in the DFT code (1 atoms): 7 s on 8 vCPUs (AMD EPYC).", "RPBE relaxation of a clean slab, 2 runs (64 atoms): 21 to 219 s each on 16 vCPUs (AMD EPYC).", "RPBE single point of a clean slab, with the search for lower states, in the DFT code (64 atoms): 184 s on 16 vCPUs (AMD EPYC).", "RPBE states of a free atom in the DFT code (1 atoms): 9 s on 8 vCPUs (AMD EPYC).", "RPBE points that settle a minimum, and its search for lower states, in the DFT code (65 atoms): 221 s on 16 vCPUs (AMD EPYC).", "RPBE points that settle a saddle, and its search for lower states, in the DFT code, 2 runs (65 atoms): 402 to 638 s each on 16 vCPUs (AMD EPYC)."]}